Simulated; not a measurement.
{"formula": "Zr2Pt2GaBi", "space_group": "I-42d", "property": "self-trapping of a carrier as a small polaron", "of": {"carrier": "electron"}, "method": {"name": "r²SCAN supercell at one k-point, searched from several distortions in PBEsol, with the carrier's self-interaction avoided by taking its energy from an orbital of the distorted, neutral cell and its forces from a run with a twentieth of it", "program": "VASP 6.6.1, with our DFT code for the permittivities", "known_error": "In 34 cases in oxides and halides, of which only three were free holes, it agreed with measurement on whether a carrier traps itself."}, "notes": ["A starting distortion around a single atom was calculated for Zr and Pt, and for no other element.", "The values leave out spin–orbit coupling.", "The remaining notes are on the crystal's structure and ground state.", "In an intermetallic compound, boride, carbide or silicide of a transition metal, the gap in r²SCAN can be too wide as well as too narrow.", "With spin–orbit coupling a gap in r²SCAN is usually too narrow, so it needn't be nearer the real one than the gap without."], "structure": {"cell": {"a": 6.359, "c": 12.672}, "sites": [["Zr", "8c", 0, 0, 0.2442], ["Pt", "8d", 0.2343, 0.25, 0.125], ["Ga", "4a", 0, 0, 0], ["Bi", "4b", 0, 0, 0.5]], "relaxed_in": "r²SCAN", "starting_structure": "a calculated one from the Open Quantum Materials Database"}, "values": {"trapping_energy_eV": 0.0}, "ground_state": {"method": "r²SCAN", "program": "our DFT code", "energy_above_hull_meV_per_atom": 0, "magnetic_order": "none"}, "notes_on_the_results": {"notes": ["The supercell has 60 atoms, and its images lie 11.9 Å apart. In that cell, at one mean-value k-point, away from Γ, VASP relaxed two starting distortions with PBEsol, in which none bound the electron, and then the likeliest of them with r²SCAN. In r²SCAN, at that k-point, the undistorted cell's lowest empty orbital is 50% on Pt, 37% on Zr, 7% on Ga and 6% on Bi, counting only what lies within spheres about the atoms, which would miss much of it if it is s-like.", "No self-trapped electron was found. From the likeliest starting structure it spread too far to count as localised in both functionals, even when the forces that it exerts on the atoms were artificially increased. So the trapping energy is given as 0. A large polaron, wider than the cell, isn't ruled out."]}, "run_times": {"this_property": ["Our DFT code, r²SCAN single point (12 atoms, 32 k-points): 12 s on 4 vCPUs (AMD EPYC).", "Our DFT code, r²SCAN DFPT Γ-point phonons, permittivity and Born charges with their ground state (12 atoms, 5×5×5 k-mesh, further k-points of its own for the field's response): 84 s on 16 vCPUs (AMD EPYC)."]}}